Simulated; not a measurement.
{"formula": "Cs3IrH6", "space_group": "Fm-3m", "property": "band gap", "method": {"name": "HSE06, without phonons or spin–orbit coupling, but for the values that name the coupling", "program": "dft", "known_error": "In our tests on nine compounds of Pd, Pt or Ir without moments, none an oxide, fluoride or chloride, HSE06 missed the measured gap by 0.3 eV on average, either way."}, "notes": ["If this gap lies between the filled and the empty d levels of Ir, excitations within that shell can absorb light far below it.", "The change that spin–orbit coupling makes to the gap is from HSE06 made self-consistent with it."], "values": {"band_gap_eV": 4.17, "gap_type": "direct", "valence_top_at": "Γ", "conduction_bottom_at": "Γ", "least_direct_gap_eV": 4.17, "band_gap_with_spin_orbit_eV": 3.78, "least_direct_gap_with_spin_orbit_eV": 3.78}, "structure": {"cell": {"a": 9.097}, "sites": [["Cs", "4a", 0, 0, 0], ["Cs", "8c", 0.25, 0.25, 0.25], ["Ir", "4b", 0.5, 0.5, 0.5], ["H", "24e", 0.3155, 0, 0]], "relaxed_in": "r²SCAN", "starting_structure": "a calculated one from the Alexandria database"}, "ground_state": {"method": "r²SCAN", "program": "dft", "energy_above_hull_meV_per_atom": 0, "band_gap_eV": 3.21, "band_gap_with_spin_orbit_eV": 2.85, "magnetic_order": "none"}, "run_times": {"this_property": ["HSE06 single point with band energies (10 atoms, 3×3×3 k-mesh, bands at 4 k-points): 15 s on 16 vCPUs (Intel Xeon).", "HSE06 single point (10 atoms, 3×3×3 k-mesh): 9 s on 16 vCPUs (AMD EPYC).", "HSE06+SOC single point (10 atoms, 3×3×3 k-mesh): 20 s on 16 vCPUs (Intel Xeon).", "Together these used 12 vCPU-minutes."]}}